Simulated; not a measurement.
{"formula": "Ce2PuS6", "space_group": "Immm", "property": "altermagnetism and spin splitting", "method": {"name": "r²SCAN", "program": "dft", "known_error": "Its classing of a given order agreed with a second analysis for all 137 antiferromagnets in our tests, so it is as sure as the calculated order and structure."}, "notes": ["In the calculated order, spins are parallel out to 4.63 Å, and opposed in all of the Pu–Pu pairs at 6.58 Å and in half at 7.95 Å. The real crystal's pattern can be another.", "The values leave out spin–orbit coupling.", "The remaining notes are on the crystal's structure and ground state.", "r²SCAN leaves the 4f electron of trivalent Ce at the Fermi level, which can make an insulator a metal. A partly filled 4f shell has several states in r²SCAN, and a calculation can end in one that is up to 0.1 eV per atom above the lowest.", "A partly filled 5f shell has several states in r²SCAN, and a calculation can end in one that is up to 0.1 eV per atom above the lowest, with another gap and another ranking of the magnetic orders.", "The moments on plutonium are the spins alone, without the orbital moment, which opposes the spin and is usually as large or larger. The real moments on plutonium, and their order, may be quite different, or they may vanish. With five 5f electrons plutonium's real moment is about 1 μB at most, and with six it is zero, so a larger spin here doesn't mean a larger real moment.", "r²SCAN puts the filled 5f levels of plutonium too high and the empty ones too low, so the real gap may be much wider than r²SCAN's.", "With spin–orbit coupling a gap in r²SCAN is usually too narrow, so it needn't be nearer the real one than the gap without.", "r²SCAN can choose the wrong magnetic order, or give one to a crystal that really has none."], "caution": "The crystal's structure or ground state is in some doubt; see the notes after the results.", "values": {"is_altermagnet": false, "largest_spin_moment_within_a_sphere_μB": 4.1}, "structure": {"cell": {"a": 4.631, "b": 6.582, "c": 13.717}, "sites": [["Ce", "4i", 0, 0, 0.3334], ["Pu", "2a", 0, 0, 0], ["S", "4h", 0, 0.2555, 0.5], ["S", "8l", 0, 0.2511, 0.1646]], "relaxed_in": "r²SCAN", "starting_structure": "a calculated one from the Alexandria database"}, "ground_state": {"method": "r²SCAN", "program": "dft", "energy_above_hull_meV_per_atom": 41, "magnetic_order": "antiferromagnetic"}, "notes_on_the_results": {"notes": ["It isn't an altermagnet, since a translation takes one spin's atoms to the other's, which makes the two spins' bands the same at every k-point. None of the orders that were searched is one.", "The remaining notes are on the crystal's structure and ground state.", "Its Ce comes out tetravalent, with no moment, which is doubtful in a compound without N, O, F or Cl: in our tests Ce was trivalent in all 30 such compounds that had a gap and a measured structure, though most of their formulas ask for that. So the real crystal, if it exists, may have moments on Ce, and then a narrower gap or none, whatever the method's usual error."]}}